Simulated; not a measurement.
{"case": "In in place of Al or Ga at the interface of AlN on GaN(0001)", "method": "The results below are calculated by density functional theory, and not measured. Each follows the name of its functional. The learned potential PET-MAD relaxed 70 starting structures. From its lowest, r²SCAN in our DFT code (PAW, 500 eV, Gaussian smearing of 0.1 eV) relaxed 6 to 0.02 eV/Å on a shifted 4×4 k-mesh, and gave the listed sites' values on 8×8. The cell keeps the clean superlattice's size. HSE06, also in our DFT code, ran on the whole cell at r²SCAN's structures. Its value is its difference from r²SCAN on 4×4, added to r²SCAN's. Taking that on 3×3 instead moves the energies and shifts that are given by up to 0.01 eV. Band edges are the bulk crystal's in the same functional, placed in the cell by the potential at its atoms. For the lower density, only each region's lowest site, and any undistorted rival of a distorted one, were relaxed again by r²SCAN in a wider cell, with spin where they had it and values on 3×3. The meshes leave a change of under about 0.03 eV between the densities unresolved. A site has spin only where a moment is given. Nothing has spin–orbit coupling.", "check_against_measurements": "Eight partition energies, of B, P and As between Si or Ge and SiGe and of Be and Zn at junctions on GaAs and InP, were compared with values worked out from measured concentrations, after scaling to the measured alloy where that differed. r²SCAN had the preferred side right in all eight and missed them by 0.05 eV (root mean square), and HSE06 by 0.07 eV, against 0.12 eV for guessing no preference. Arsenic was tested only against Ge, and the values on Si are means over two ordered alloys, of which that with 25% Ge gave P no preference. No measurement tested the segregation energies to the interface itself, the shifts, the offsets, any interstitial, any other dopant or host, or any other sort of junction.", "numerical_checks": "In 13 cases at such junctions, r²SCAN single points in VASP came within 0.02 eV of our DFT code's for one segregation energy each and any shift, and a finer k-mesh moved those by up to 0.02 eV. A longer search found no lower site for that energy. In eight more, with Li, Na, Cu, Br, Tl, Pb, Sc and Cd, r²SCAN in VASP came within 0.03 eV.", "limits": "This is one ordered interface at 0 K, with one dopant atom in each cell. It has no steps, dislocations, vacancies, clusters or second phases, which can dominate a real sample, and nothing tests whether so much of the dopant would dissolve.", "interface": "Calculated figures here are r²SCAN's, unless another method is named. The cell is a coherent (0001) superlattice of 23 Å of GaN and 22 Å of AlN, in the wurtzite structure, at r²SCAN's lattice constant of GaN (a = 3.183 Å). The AlN is stretched by 2.4% in the plane. The two interfaces have opposite polarisation charges, and the doped one, in the cell's middle, has the AlN on the Ga-polar face. In the clean cell no carriers screen those charges, so an electron's energy changes by −0.52 eV/nm upwards through the GaN and by +0.58 through the AlN. These fields depend on the layers' thicknesses, and a dopant's carriers can screen them. The atoms and the period were relaxed in r²SCAN from the ideal lattice's sites. No intermixed or stepped interface was tried, and there are no dislocations.", "definitions": "The segregation energy is that of the cell with In on the lowest site found at the interface, less that with it on the lowest found in one side's interior, both in place of Al or Ga. It is negative where the dopant prefers the interface, which reaches from about 3.8 Å under the boundary to 2.5 Å over it. The boundary is the height at which GaN, below, meets AlN. The energies in sites count from that lowest site at the interface. Every cell is neutral and has one dopant, so in an interior too the dopants form a sheet. Its carriers can pass to the other side, 1 to 2 nm away, so that reference isn't a bulk crystal's at a set Fermi level. The shift is the rise that the dopant gives to the bands of AlN against those of GaN, from the electrostatic potential at each side's deep atoms, followed along its slope to the boundary. Only one of the cell's two interfaces is doped. An offset is the edge of AlN less that of GaN. Sites that replace different atoms are compared at the chemical potentials that the crystals GaN and AlN set. It wasn't tried in place of N or as an interstitial, where it may lie lower.", "warnings": ["Some of these results are doubtful; see the notes after them."], "dopant_density_in_1e14_per_cm2": 2.85, "segregation_energy_eV": {"from the interior of GaN": {"r2SCAN": -0.13, "HSE06": -0.14}, "from the interior of AlN": {"r2SCAN": 0.0, "HSE06": -0.01}}, "band_offset_shift_eV": {"r2SCAN": null, "HSE06": null}, "lowest_site_at_the_interface": {"relaxed_in": "r2SCAN", "place": "the second atomic layer of AlN", "sort": "in place of Al", "height_over_the_boundary_A": 1.5, "neighbours": "4 N at 2.09 to 2.13 Å", "replaces_atom": 77}, "partition_energy_eV": {"inside AlN less inside GaN": {"r2SCAN": -0.12, "HSE06": -0.13}}, "band_offsets_eV": {"r2SCAN": {"clean": {"valence": -0.5, "conduction": 1.51}}, "HSE06": {"clean": {"valence": -0.48, "conduction": 1.39}}}, "at_a_lower_density_in_r2SCAN": {"dopant_density_in_1e14_per_cm2": 0.71, "segregation_energy_eV": {"from the interior of GaN": -0.2, "from the interior of AlN": -0.02}, "band_offset_shift_eV": -0.04, "neighbours_at_the_interface": "4 N at 2.12 to 2.13 Å"}, "sites": [{"relaxed_in": "r2SCAN", "place": "the interior of GaN", "sort": "in place of Ga", "height_over_the_boundary_A": -11.3, "neighbours": "4 N at 2.08 to 2.13 Å", "replaces_atom": 37, "counts_as_the_interface": false, "energy_eV": {"r2SCAN": 0.13, "HSE06": 0.14}}, {"relaxed_in": "r2SCAN", "place": "the fifth atomic layer of GaN", "sort": "in place of Ga", "height_over_the_boundary_A": -6.1, "neighbours": "4 N at 2.08 to 2.13 Å", "replaces_atom": 53, "counts_as_the_interface": false, "energy_eV": {"r2SCAN": 0.13}}, {"relaxed_in": "r2SCAN", "place": "the third atomic layer of GaN", "sort": "in place of Ga", "height_over_the_boundary_A": -3.5, "neighbours": "4 N at 2.08 to 2.13 Å", "replaces_atom": 61, "counts_as_the_interface": true, "energy_eV": {"r2SCAN": 0.12, "HSE06": 0.14}, "band_offset_shift_eV": {"r2SCAN": -0.12, "HSE06": -0.13}}, {"relaxed_in": "r2SCAN", "place": "the first atomic layer of GaN", "sort": "in place of Ga", "height_over_the_boundary_A": -1.0, "neighbours": "4 N at 2.07 to 2.14 Å", "replaces_atom": 69, "counts_as_the_interface": true, "energy_eV": {"r2SCAN": 0.14}, "band_offset_shift_eV": {"r2SCAN": -0.15}}, {"relaxed_in": "r2SCAN", "place": "the second atomic layer of AlN", "sort": "in place of Al", "height_over_the_boundary_A": 1.5, "neighbours": "4 N at 2.09 to 2.13 Å", "replaces_atom": 77, "counts_as_the_interface": true, "energy_eV": {"r2SCAN": 0.0, "HSE06": 0.0}, "band_offset_shift_eV": {"r2SCAN": null, "HSE06": null}}, {"relaxed_in": "r2SCAN", "place": "the interior of AlN", "sort": "in place of Al", "height_over_the_boundary_A": 11.4, "neighbours": "4 N at 2.09 to 2.12 Å", "replaces_atom": 109, "counts_as_the_interface": false, "energy_eV": {"r2SCAN": 0.0, "HSE06": 0.01}}], "change_in_an_electrons_potential_energy": {"about": "In r²SCAN, with the dopant on that lowest site: the median over the other atoms in slices of 4 Å, against the deep atoms of GaN.", "height_over_the_boundary_A": [-22, -18, -14, -10, -6, -2, 2, 5, 10, 14, 18, 21], "eV": [-0.03, -0.02, -0.01, 0.0, 0.01, 0.04, 0.0, -0.13, -0.1, -0.08, -0.06, -0.04]}, "why_null": ["For r²SCAN's shift, HSE06's shift and a shift in sites: the doped cell has a partly filled band or bent bands, so that the shift depends on where it's read."], "structures": {"about": "Cartesian positions in Å, both relaxed in r²SCAN. The doped one has the lowest site at the interface, and began from PET-MAD's relaxed structure. Atoms count from 1.", "cell": [[6.3656, 0.0, 0.0], [-3.1828, 5.5127, 0.0], [0.0, 0.0, 45.472]], "boundary_z": 23.05, "clean": ["N 0.000 1.838 0.713", "N -1.592 4.595 0.713", "N 3.182 1.838 0.712", "N 1.591 4.595 0.713", "Ga 1.591 0.920 1.349", "Ga -0.001 3.676 1.349", "Ga 4.774 0.920 1.349", "Ga 3.182 3.676 1.349", "N 1.591 0.919 3.311", "N -0.001 3.676 3.312", "N 4.774 0.919 3.312", "N 3.182 3.676 3.312", "Ga -0.001 1.838 3.937", "Ga -1.592 4.595 3.937", "Ga 3.182 1.838 3.937", "Ga 1.591 4.594 3.937", "N -0.001 1.838 5.900", "N -1.592 4.594 5.900", "N 3.182 1.838 5.900", "N 1.591 4.594 5.900", "Ga 1.591 0.919 6.526", "Ga -0.001 3.676 6.526", "Ga 4.774 0.919 6.526", "Ga 3.182 3.676 6.526", "N 1.591 0.919 8.490", "N -0.001 3.676 8.490", "N 4.774 0.919 8.490", "N 3.182 3.676 8.490", "Ga -0.001 1.838 9.115", "Ga -1.592 4.594 9.115", "Ga 3.182 1.838 9.115", "Ga 1.591 4.594 9.115", "N -0.001 1.838 11.079", "N -1.592 4.594 11.079", "N 3.182 1.838 11.079", "N 1.591 4.594 11.079", "Ga 1.591 0.919 11.705", "Ga -0.001 3.676 11.705", "Ga 4.773 0.919 11.705", "Ga 3.182 3.676 11.705", "N 1.590 0.919 13.668", "N -0.001 3.676 13.668", "N 4.773 0.919 13.668", "N 3.182 3.676 13.668", "Ga -0.001 1.838 14.294", "Ga -1.593 4.594 14.294", "Ga 3.182 1.838 14.294", "Ga 1.590 4.594 14.294", "N -0.001 1.838 16.258", "N -1.593 4.594 16.258", "N 3.182 1.838 16.258", "N 1.590 4.594 16.258", "Ga 1.590 0.919 16.884", "Ga -0.001 3.675 16.884", "Ga 4.773 0.919 16.884", "Ga 3.181 3.675 16.884", "N 1.590 0.919 18.848", "N -0.001 3.675 18.848", "N 4.773 0.919 18.848", "N 3.181 3.675 18.848", "Ga -0.001 1.838 19.473", "Ga -1.593 4.594 19.473", "Ga 3.181 1.837 19.473", "Ga 1.590 4.594 19.473", "N -0.001 1.837 21.437", "N -1.593 4.594 21.437", "N 3.181 1.837 21.437", "N 1.590 4.594 21.437", "Ga 1.590 0.919 22.066", "Ga -0.001 3.675 22.065", "Ga 4.773 0.918 22.066", "Ga 3.181 3.675 22.066", "N 1.590 0.918 24.035", "N -0.002 3.675 24.034", "N 4.773 0.918 24.034", "N 3.181 3.675 24.034", "Al -0.002 1.837 24.591", "Al -1.593 4.594 24.591", "Al 3.181 1.837 24.591", "Al 1.590 4.594 24.591", "N -0.001 1.837 26.488", "N -1.593 4.593 26.489", "N 3.181 1.837 26.489", "N 1.590 4.593 26.488", "Al 1.590 0.918 27.055", "Al -0.001 3.675 27.055", "Al 4.773 0.918 27.055", "Al 3.182 3.675 27.055", "N 1.590 0.918 28.951", "N -0.001 3.675 28.951", "N 4.773 0.918 28.951", "N 3.182 3.675 28.951", "Al -0.001 1.837 29.517", "Al -1.592 4.594 29.517", "Al 3.182 1.837 29.517", "Al 1.590 4.594 29.517", "N -0.001 1.837 31.413", "N -1.592 4.594 31.413", "N 3.182 1.837 31.413", "N 1.590 4.594 31.413", "Al 1.591 0.919 31.979", "Al -0.001 3.675 31.979", "Al 4.773 0.919 31.979", "Al 3.182 3.675 31.978", "N 1.591 0.919 33.874", "N -0.001 3.675 33.874", "N 4.774 0.919 33.874", "N 3.182 3.675 33.874", "Al -0.001 1.838 34.440", "Al -1.592 4.594 34.440", "Al 3.182 1.838 34.440", "Al 1.591 4.594 34.440", "N -0.001 1.838 36.336", "N -1.592 4.594 36.336", "N 3.182 1.838 36.336", "N 1.591 4.594 36.336", "Al 1.591 0.919 36.902", "Al -0.001 3.676 36.902", "Al 4.774 0.919 36.902", "Al 3.182 3.676 36.902", "N 1.591 0.920 38.798", "N -0.001 3.676 38.798", "N 4.774 0.919 38.798", "N 3.182 3.676 38.798", "Al -0.001 1.838 39.364", "Al -1.592 4.595 39.364", "Al 3.182 1.838 39.364", "Al 1.591 4.595 39.364", "N -0.001 1.838 41.260", "N -1.592 4.595 41.260", "N 3.182 1.838 41.260", "N 1.591 4.595 41.260", "Al 1.591 0.919 41.826", "Al -0.001 3.676 41.826", "Al 4.774 0.919 41.826", "Al 3.182 3.676 41.826", "N 1.591 0.920 43.722", "N -0.001 3.676 43.722", "N 4.774 0.920 43.722", "N 3.182 3.676 43.722", "Al 0.000 1.838 44.286", "Al -1.592 4.595 44.286", "Al 3.182 1.838 44.286", "Al 1.591 4.595 44.287"], "doped": ["N -0.005 1.838 0.727", "N -1.597 4.594 0.727", "N 3.177 1.838 0.727", "N 1.586 4.594 0.727", "Ga 1.586 0.919 1.359", "Ga -0.005 3.675 1.359", "Ga 4.769 0.919 1.359", "Ga 3.177 3.675 1.359", "N 1.585 0.919 3.318", "N -0.006 3.676 3.318", "N 4.768 0.919 3.318", "N 3.177 3.676 3.318", "Ga -0.006 1.838 3.939", "Ga -1.597 4.594 3.939", "Ga 3.177 1.838 3.939", "Ga 1.585 4.594 3.939", "N -0.006 1.838 5.900", "N -1.597 4.594 5.899", "N 3.177 1.838 5.900", "N 1.585 4.594 5.899", "Ga 1.586 0.919 6.521", "Ga -0.006 3.676 6.521", "Ga 4.768 0.919 6.521", "Ga 3.177 3.676 6.521", "N 1.586 0.919 8.481", "N -0.005 3.675 8.481", "N 4.769 0.919 8.481", "N 3.177 3.675 8.481", "Ga -0.005 1.838 9.103", "Ga -1.597 4.594 9.103", "Ga 3.178 1.838 9.103", "Ga 1.586 4.594 9.103", "N -0.004 1.837 11.063", "N -1.596 4.594 11.063", "N 3.178 1.838 11.063", "N 1.587 4.594 11.063", "Ga 1.587 0.919 11.685", "Ga -0.004 3.675 11.685", "Ga 4.770 0.919 11.685", "Ga 3.179 3.675 11.686", "N 1.589 0.918 13.645", "N -0.003 3.674 13.645", "N 4.772 0.918 13.645", "N 3.180 3.675 13.647", "Ga -0.003 1.837 14.267", "Ga -1.593 4.594 14.267", "Ga 3.180 1.836 14.267", "Ga 1.588 4.594 14.267", "N -0.001 1.837 16.227", "N -1.590 4.594 16.228", "N 3.182 1.835 16.228", "N 1.589 4.594 16.228", "Ga 1.589 0.919 16.852", "Ga -0.001 3.673 16.852", "Ga 4.775 0.919 16.852", "Ga 3.182 3.674 16.843", "N 1.590 0.919 18.814", "N 0.001 3.671 18.814", "N 4.778 0.919 18.814", "N 3.184 3.674 18.797", "Ga 0.002 1.836 19.450", "Ga -1.595 4.590 19.426", "Ga 3.185 1.842 19.426", "Ga 1.598 4.590 19.426", "N 0.004 1.836 21.428", "N -1.598 4.587 21.381", "N 3.187 1.847 21.381", "N 1.605 4.587 21.381", "Ga 1.616 0.905 22.009", "Ga 0.004 3.698 22.008", "Ga 4.757 0.905 22.009", "Ga 3.186 3.674 22.041", "N 1.725 0.842 23.955", "N 0.005 3.823 23.955", "N 4.650 0.843 23.956", "N 3.187 3.673 24.034", "In 0.005 1.836 24.594", "Al -1.576 4.598 24.591", "Al 3.187 1.824 24.591", "Al 1.586 4.598 24.591", "N 0.004 1.835 26.722", "N -1.584 4.594 26.510", "N 3.187 1.832 26.511", "N 1.592 4.594 26.510", "Al 1.613 0.907 27.139", "Al 0.004 3.693 27.139", "Al 4.762 0.907 27.139", "Al 3.187 3.673 27.087", "N 1.610 0.908 29.027", "N 0.003 3.690 29.027", "N 4.763 0.908 29.027", "N 3.186 3.673 28.994", "Al 0.003 1.835 29.555", "Al -1.590 4.591 29.589", "Al 3.186 1.838 29.588", "Al 1.597 4.591 29.589", "N 0.002 1.836 31.458", "N -1.593 4.590 31.477", "N 3.185 1.840 31.477", "N 1.597 4.590 31.477", "Al 1.591 0.918 32.032", "Al 0.002 3.670 32.032", "Al 4.779 0.918 32.032", "Al 3.185 3.673 32.044", "N 1.591 0.917 33.925", "N 0.001 3.672 33.925", "N 4.776 0.917 33.925", "N 3.183 3.673 33.933", "Al 0.000 1.836 34.490", "Al -1.590 4.593 34.489", "Al 3.183 1.835 34.489", "Al 1.591 4.593 34.489", "N -0.001 1.836 36.381", "N -1.591 4.593 36.381", "N 3.182 1.835 36.381", "N 1.590 4.593 36.381", "Al 1.591 0.917 36.944", "Al -0.001 3.674 36.944", "Al 4.773 0.917 36.944", "Al 3.182 3.674 36.942", "N 1.589 0.918 38.835", "N -0.002 3.674 38.835", "N 4.772 0.918 38.835", "N 3.181 3.674 38.834", "Al -0.002 1.837 39.398", "Al -1.593 4.593 39.397", "Al 3.181 1.837 39.397", "Al 1.590 4.593 39.397", "N -0.003 1.837 41.289", "N -1.594 4.594 41.289", "N 3.180 1.837 41.289", "N 1.589 4.594 41.289", "Al 1.588 0.919 41.852", "Al -0.003 3.675 41.852", "Al 4.771 0.919 41.852", "Al 3.180 3.675 41.852", "N 1.587 0.919 43.744", "N -0.004 3.675 43.744", "N 4.770 0.919 43.744", "N 3.179 3.675 43.744", "Al -0.004 1.838 44.304", "Al -1.596 4.594 44.304", "Al 3.179 1.838 44.304", "Al 1.587 4.594 44.304"]}, "notes_on_the_results": {"warnings": ["The clean cell has a built-in field, so its band edges are followed to the boundary, and in r²SCAN its offsets change by 0.11 eV for each Å by which that is placed differently."]}, "run_times": ["r²SCAN relaxation in our DFT code, 7 runs (144 atoms): 68 to 159 s each on 16 vCPUs (AMD EPYC).", "search of the dopant's sites with the learned potential PET-MAD (144 atoms): 125 s on 16 vCPUs (Intel Xeon).", "r²SCAN single point in our DFT code, 19 runs (4 to 144 atoms): 5 to 256 s each on 16 vCPUs (AMD EPYC).", "HSE06 single point in our DFT code, 9 runs (4 to 144 atoms): 8 to 236 s each on 16 vCPUs (AMD EPYC).", "HSE06 single point in our DFT code, 3 runs (144 atoms): 116 to 139 s each on 32 vCPUs (AMD EPYC).", "r²SCAN relaxation in our DFT code, 4 runs (576 atoms): 143 to 493 s each on 32 vCPUs (AMD EPYC).", "r²SCAN single point in our DFT code, 4 runs (576 atoms): 258 to 588 s each on 32 vCPUs (AMD EPYC).", "r²SCAN band edges of a bulk crystal in our DFT code, 4 runs (4 atoms): 4 to 8 s each on 16 vCPUs (AMD EPYC).", "HSE06 band edges of a bulk crystal in our DFT code, 2 runs (4 atoms): 8 to 10 s each on 16 vCPUs (AMD EPYC)."]}